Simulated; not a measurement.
{"formula": "TlBaPuCl6", "space_group": "P-31c", "property": "band gap", "method": {"name": "HSE06, without phonons or spin–orbit coupling", "program": "dft", "known_error": "We have no test on such magnets, and in our tests on four magnetic dioxides of actinides HSE06 missed the measured gap by 0.3 eV on average."}, "notes": ["Spin–orbit coupling, which is left out, splits a partly filled f shell, and may change this gap markedly.", "The remaining notes are on the crystal's structure and ground state.", "A partly filled 5f shell has several states in r²SCAN, and a calculation can end in one that is up to 0.1 eV per atom above the lowest, with another gap and another ranking of the magnetic orders.", "r²SCAN puts the filled 5f levels of plutonium too high and the empty ones too low, so the real gap may be much wider than r²SCAN's, as it was by 1.5 to 2 eV in our tests of three dioxides.", "r²SCAN+rVV10 can choose the wrong magnetic order, or give one to a crystal that really has none."], "caution": "The crystal's structure or ground state is in some doubt; see the notes after the results.", "structure": {"cell": {"a": 7.759, "c": 11.857}, "sites": [["Tl", "2b", 0, 0, 0], ["Ba", "2c", "1/3", "2/3", 0.25], ["Pu", "2d", "2/3", "1/3", 0.25], ["Cl", "12i", 0.0332, 0.3764, 0.6257]], "relaxed_in": "r²SCAN+rVV10", "starting_structure": "a calculated one from the Alexandria database"}, "values": {"band_gap_eV": 3.59, "gap_type": "direct", "valence_top_at": "M", "conduction_bottom_at": "M", "least_direct_gap_eV": 3.59, "band_gap_with_spin_orbit_eV": null}, "ground_state": {"method": "r²SCAN+rVV10", "program": "dft", "energy_above_hull_meV_per_atom": 111, "band_gap_eV": 1.11, "band_gap_with_spin_orbit_eV": 0.96, "magnetic_order": "ferromagnetic", "kind_of_order_is_decided_in_this_method": false}, "notes_on_the_results": {"notes": ["Both edges belong to the majority spin.", "HSE06 with spin–orbit coupling isn't set up here for magnets. The change that the coupling makes in r²SCAN+rVV10 would leave a gap of 3.44 eV, but what it does to this partly filled shell there needn't hold in HSE06.", "The remaining notes are on the crystal's structure and ground state.", "The ground state's moments on plutonium are the spins alone, without the orbital moments that spin–orbit coupling brings. The real moments on plutonium, and their order, may be quite different, or they may vanish.", "The magnetic order is undecided, since the lowest states are too close to rank with confidence. The spins lie 7.4 Å or more apart and hardly couple, so they would be paramagnetic at all but the lowest temperatures.", "A distortion to a lower symmetry strains the crystal by up to 0.5% and shifts atoms by up to 0.01 Å, which is averaged out in the structure that is given."]}, "run_times": {"this_property": ["HSE06 single point with band energies, 2 runs (18 atoms, 18 k-points, bands at 6 k-points, spin-polarised): 9.4 min each on 32 vCPUs (Intel Xeon).", "PBEsol+U single point, 2 runs (18 atoms, 4 k-points, spin-polarised): 19 to 50 s each on 4 vCPUs (Intel Xeon).", "PBEsol+U search for the lowest filling of the orbitals (18 atoms, 4 k-points, spin-polarised, light settings): 2.8 min on 4 vCPUs (Intel Xeon).", "Together these used 10 vCPU-hours."]}}